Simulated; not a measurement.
{"material": "amorphous B₇₄N₂₆ at 3.061 g/cm³", "family": "covalent amorphous films", "design": {"base": "B", "second": "N", "second_percent": 26, "third": null, "third_percent": 0, "fourth": null, "fourth_percent": 0, "packing": 102}, "nominal_atomic_percent": {"B": 74.0, "N": 26.0}, "method": "Learned potentials (NEPs) cooled 6 melts of about 100 atoms (starting temperature 3800 to 4600 K) at 8.7 to 36 K/ps, at the design's density. Of several coolings of each, the amorphous one of lowest energy was annealed by the learned potential PET-MAD. The amorphous ones were 6 from NEP89. r²SCAN+rVV10 then relaxed each glass's atoms at 0 K. Springs hindered gas molecules from forming while it was hot, and where there is Si they also hinder any O from bonding to C or H. The density is an input. So fast a quench leaves far more dangling bonds than a real film has, and the composition may really crystallise or unmix. VASP then calculated the cells in r²SCAN+rVV10 at one k-point, without spin. A cell counts as relaxed if no force is over 0.15 eV/Å. A learned potential proposes how the ions follow a strain or a field, and directions in which it slides are pinned. That can leave one cell's modulus a fifth too high. The moduli are Voigt's averages, an upper bound. Neighbours are counted within 0.4 Å of the sum of their covalent radii but not across four-membered rings, and their means are over the atoms other than hydrogen. The mean bond length averages each kind of bond's median, and leaves out bonds to hydrogen. The formation energy is from the elements' crystals and molecules, whose runs had their own cutoff and k-meshes, with no correction. The electrons' responses are plain r²SCAN's. The spectrum is of independent electrons on a finer mesh, with the empty bands raised by HSE06's shift. The index is at 633 nm, from ε∞ in a finite field, with that spectrum's dispersion. A defect's absorption can pull a cell's index below √ε∞.", "check_against_measurements": {"summary": "Against measurements on deposited films, at their measured densities, this method's mean error, and its root-mean-square error in a change, were: Young's modulus 15% high and 31% (9 cases, and 4 with no value); index 31% high and 76% (10 cases, and 7 with no value); dielectric constant κ 4% low and 23% (13 cases, and 1 with no value). Over amorphous materials of all sorts, they were 1% high and 2% for 50 bond lengths, and 1% high and 13% for 53 coordination numbers. The index did no better than predicting no change. No formation energy or thermal conductivity was compared.", "properties": {"Young's modulus": {"bar": "missed, with an error in a change of 31%, against a bar of 22% and 143% for predicting no change", "least_change_taken_as_resolved": "37%"}, "dielectric constant κ": {"bar": "missed, with an error in a change of 23%, against a bar of 15% and 40% for predicting no change", "least_change_taken_as_resolved": "27%"}, "mean bond length": {"bar": "missed, with an error in a change of 2.7% among films, against a bar of 2% and 22% for predicting no change", "least_change_taken_as_resolved": "4%"}, "mean coordination number": {"bar": "missed, with an error in a change of 13% (15% among films), against a bar of 10% and 69% for predicting no change", "least_change_taken_as_resolved": "17%"}}, "failed": {"refractive index": "an error in a change of 76%, against a bar of 3.5% and 18% for predicting no change"}}, "density_g_per_cm3": {"mean": 3.061, "standard_error": 0.0, "cells": 6}, "youngs_modulus_gpa": {"mean": 591.494, "standard_error": 17.314, "cells": 6}, "mean_coordination": {"mean": 4.833, "standard_error": 0.029, "cells": 6}, "mean_bond_length_angstrom": {"mean": 1.662, "standard_error": 0.004, "cells": 6}, "formation_energy_ev_per_atom": {"mean": -0.284, "standard_error": 0.015, "cells": 6}, "pressure_gpa": {"mean": 16.989, "standard_error": 1.032, "cells": 6}, "reuss_lower_bound_on_youngs_modulus_gpa": 574.2, "neighbours": {"B": {"B": {"number": 3.748, "median_distance_angstrom": 1.752}, "N": {"number": 1.392, "median_distance_angstrom": 1.542}}, "N": {"B": {"number": 3.962, "median_distance_angstrom": 1.542}}}, "notes_on_the_results": {"remarks": ["Cell 1 gave no response to a field. Its ε∞ was very uneven or far too large, as a level in the gap can make it, and is left out.", "Cell 2 gave no response to a field. Its ε∞ was very uneven or far too large, as a level in the gap can make it, and is left out.", "Cell 3 gave no response to a field. The electrons didn't reach self-consistency.", "Cell 4 gave no response to a field. The electrons didn't reach self-consistency.", "HSE06's highest filled and lowest empty levels at Γ, which may be a defect's, lie 0.96, 1.05, 1.03, 0.84 eV apart in the cells. It puts the six levels on each side of the gap 0.61 eV further apart, on average, than r²SCAN does."]}, "run_times": ["melt and quenches on learned NEPs in LAMMPS, and an anneal on PET-MAD-S 1.6, 6 runs (100 atoms): 3,576 to 5,755 s each on 4 vCPUs (AMD EPYC, Intel Xeon).", "r²SCAN+rVV10 relaxation in VASP, 6 runs (100 atoms): 422 to 894 s each on 16 vCPUs (AMD EPYC).", "r²SCAN response to a field in VASP, 2 runs (100 atoms): 456 to 833 s each on 16 vCPUs (AMD EPYC, Intel Xeon).", "r²SCAN+rVV10 force constants in VASP, 2 runs (100 atoms): 329 to 568 s each on 16 vCPUs (AMD EPYC, Intel Xeon).", "r²SCAN+rVV10 elastic constants in VASP, 6 runs (100 atoms): 518 to 1,134 s each on 16 vCPUs (AMD EPYC, Intel Xeon).", "HSE06 levels in VASP, 4 runs (100 atoms): 51 to 63 s each on 16 vCPUs (AMD EPYC).", "r²SCAN optical spectrum in VASP, 4 runs (100 atoms): 129 to 245 s each on 16 vCPUs (AMD EPYC, Intel Xeon).", "r²SCAN response to a field in VASP, with no result, 2 runs: 976 to 2,942 s each on 16 vCPUs (AMD EPYC, Intel Xeon)."]}